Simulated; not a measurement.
{"formula": "PtCu4Au2", "space_group": "I4/mmm", "property": "orbital make-up of the electronic states", "method": {"name": "r²SCAN, with Löwdin's projections of the states", "program": "our DFT code", "known_error": "In our tests on 61 crystals, our DFT code and VASP agreed within 0.05 eV on a centre and 1 point on a share nine times in ten, but another choice of orbitals often changes a share by 10 to 60% of itself, and typically moves a centre by 0.1 eV, or by 0.3 for an early metal's d and 0.7 for a metal's p."}, "notes": ["Our DFT code projects the states on free atoms' orbitals, made orthogonal by Löwdin's method, and our own script averages over energy, so counts and shares are approximate.", "A shell's centre is the mean energy of the middle 80% of its filled states, over all its element's atoms, and its marks are the means around their 10% and 90% points. Its count includes its share of the bonds, so a formally empty shell has one too.", "Energies are from the Fermi level, and states are counted down to −12 eV. A shell may have gaps between its marks, so its centre is a mean and needn't be a level. Weight in a distant band can pull a mark far out, and the centre too.", "Densities of states are of both spins, and are converged to about 5%, except beside narrow peaks and in dips. Those at the Fermi level are averaged over about 0.1 eV, so beside a steep edge they take in its tail.", "These states are calculated without spin–orbit coupling, which would split Au 5d and Pt 5d."], "caution": "Some of these results are doubtful; see the notes after them.", "values": {"filled_shells": {"Pt 5d": {"electrons_per_atom": 9.2, "centre_eV": -3.31, "lower_mark_eV": -6.0, "upper_mark_eV": -1.0}, "Cu 3d": {"electrons_per_atom": 9.8, "centre_eV": -2.34, "lower_mark_eV": -4.1, "upper_mark_eV": -1.4}, "Au 5d": {"electrons_per_atom": 9.7, "centre_eV": -4.8, "lower_mark_eV": -6.3, "upper_mark_eV": -2.1}}, "states_at_the_fermi_level_per_eV_per_atom": 0.31, "mean_states_per_eV_per_atom_in_ranges_from_the_fermi_level": {"−1.5 to 0 eV": 0.9, "−0.3 to 0 eV": 0.34, "0 to 0.3 eV": 0.27, "0 to 1.5 eV": 0.26}, "shares_at_the_fermi_level_percent": {"Cu 3d": 26, "Pt 5d": 12, "Au 5d": 7, "the rest": 55}, "states_at_the_fermi_level_per_eV_per_atom_of_its_element": {"Pt 5d": 0.26, "Cu 3d": 0.14, "Au 5d": 0.079}}, "structure": {"cell": {"a": 5.465, "c": 7.118}, "sites": [["Pt", "2a", 0, 0, 0], ["Cu", "8f", 0.25, 0.25, 0.25], ["Au", "4c", 0, 0.5, 0]], "relaxed_in": "r²SCAN", "starting_structure": "a calculated one from the Alexandria database"}, "ground_state": {"method": "r²SCAN", "program": "our DFT code", "energy_above_hull_meV_per_atom": 91, "magnetic_order": "none"}, "notes_on_the_results": {"notes": ["Within 1.5 eV of the Fermi level the density of states, per eV and atom and averaged over about 0.1 eV, is highest (2.50) at the lower end of that range. Within 1.5 eV of the Fermi level it is lowest (0.22) at +1.35 eV.", "The rest of the states lies in shells that aren't named, such as most elements' outer s, or in no orbital, as between the atoms. At the Fermi level it is so large that the named shells are a poor description. Most metals' empty p shells aren't projected on, so their neighbours' counts and shares take in part of that weight."]}, "run_times": {"this_property": ["Our DFT code, r²SCAN single point with density of states (7 atoms, 9×9×9 k-mesh, 17×17×17 k-mesh for the density of states): 25 s on 16 vCPUs (Intel Xeon)."]}}